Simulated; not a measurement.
{"series": "The ions of HfCp₂₋ₙClₙ, in the gas", "what_changes": "the number of Cp ligands that Cl replaces, n", "about": "These values are gathered from the members' own records, and the series may have further members that aren't given here. A pair of members is compared in the methods that have both. The methods disagree on it if two put it in opposite orders, each by more than any stated margin, and it's otherwise too close to tell if one is within that margin. Signs are counted likewise. A percentage is null where the mean size is within the margin. Agreement between methods doesn't show that they're right.", "quantities": [{"quantity": "the vertical ionisation energy, in eV", "methods_and_checks": ["Single points in PySCF, in a triple-zeta basis with diffuse functions (quadruple zeta for CCSD(T)), on ωB97X-D3(BJ) structures, with a shared spin–orbit shift and, unless the value is vertical, zero-point energy. A member may never have been made. The check that follows covers only the members that are marked as within it. On 24 measured vertical ionisation energies of transition metals' compounds (d⁰ and d¹⁰ halides and oxides, metallocenes and two carbonyls), ωB97M-V is off by a mean of 0.22 eV (2.3%), which passes the limit of 5% that was set beforehand, as do its trends."], "members": [{"member": "HfCp2", "note": "The singlet of HfCp2 lies too close to its triplet to be sure of its spin.", "ωB97M-V": 5.37, "PBE0-D3(BJ)": 5.5, "r²SCAN-D4": 5.61, "B2GP-PLYP-D3(BJ)": 5.45}, {"member": "HfCpCl", "note": "The methods disagree on the spin of HfCpCl: the triplet is lower in r²SCAN-D4, by up to 0.03 eV. The relaxed HfCpCl is taken as the singlet in every method. In ωB97M-V, HfCpCl is a mixture of spins (⟨S²⟩ is 0.45, against 0.00 for a pure singlet), and no energy is corrected for that.", "ωB97M-V": 6.79, "PBE0-D3(BJ)": 6.72, "r²SCAN-D4": 6.83, "B2GP-PLYP-D3(BJ)": 6.64, "CCSD(T)": 6.73}, {"member": "HfCl2", "note": "In the reference determinant of CCSD(T), HfCl2 is a mixture of spins (⟨S²⟩ is 0.51, against 0.00 for a pure singlet), which makes CCSD(T) and B2GP-PLYP-D3(BJ) less sure.", "ωB97M-V": 8.28, "PBE0-D3(BJ)": 8.09, "r²SCAN-D4": 8.15, "B2GP-PLYP-D3(BJ)": 8.03, "CCSD(T)": 8.15}], "agreement": {"margin": 0.05, "all methods": {"on_each_member's_sign": {"agree": 3, "disagree": 0}, "on_each_pair's_order": {"agree": 3, "disagree": 0}}, "PBE0-D3(BJ) against ωB97M-V": {"on_each_member's_sign": {"agree": 3, "disagree": 0}, "on_each_pair's_order": {"agree": 3, "disagree": 0}, "mean_difference": -0.0433, "mean_absolute_difference_as_percent_of_the_mean_size": 1.9, "mean_absolute_difference_in_changes_between_members_as_percent_of_their_mean_size": 11.0}, "r²SCAN-D4 against ωB97M-V": {"on_each_member's_sign": {"agree": 3, "disagree": 0}, "on_each_pair's_order": {"agree": 3, "disagree": 0}, "mean_difference": 0.05, "mean_absolute_difference_as_percent_of_the_mean_size": 2.0, "mean_absolute_difference_in_changes_between_members_as_percent_of_their_mean_size": 12.7}, "B2GP-PLYP-D3(BJ) against ωB97M-V": {"on_each_member's_sign": {"agree": 3, "disagree": 0}, "on_each_pair's_order": {"agree": 3, "disagree": 0}, "mean_difference": -0.107, "mean_absolute_difference_as_percent_of_the_mean_size": 2.3, "mean_absolute_difference_in_changes_between_members_as_percent_of_their_mean_size": 11.3}, "CCSD(T) against ωB97M-V": {"on_each_member's_sign": {"agree": 2, "disagree": 0}, "on_each_pair's_order": {"agree": 1, "disagree": 0}, "mean_difference": -0.095, "mean_absolute_difference_as_percent_of_the_mean_size": 1.3, "mean_absolute_difference_in_changes_between_members_as_percent_of_their_mean_size": 4.7}}}, {"quantity": "the adiabatic ionisation energy, in eV", "methods_and_checks": ["Single points in PySCF, in a triple-zeta basis with diffuse functions (quadruple zeta for CCSD(T)), on ωB97X-D3(BJ) structures, with a shared spin–orbit shift and, unless the value is vertical, zero-point energy. A member may never have been made. Each ion has the lowest form that any start reached. Other isomers weren't searched for, and may lie lower. The check that follows covers only the members that are marked as within it. On 23 measured adiabatic ionisation energies of transition metals' compounds (small oxides, carbonyls, Cp compounds and three monofluorides), ωB97M-V is off by a mean of 0.22 eV (2.9%), which passes the limit of 5% that was set beforehand, as do its trends."], "members": [{"member": "HfCp2", "note": "The singlet of HfCp2 lies too close to its triplet to be sure of its spin.", "ωB97M-V": 5.23, "PBE0-D3(BJ)": 5.31, "r²SCAN-D4": 5.39, "B2GP-PLYP-D3(BJ)": 5.29}, {"member": "HfCpCl", "note": "The methods disagree on the spin of HfCpCl: the triplet is lower in r²SCAN-D4, by up to 0.03 eV. The relaxed HfCpCl is taken as the singlet in every method. In ωB97M-V, HfCpCl is a mixture of spins (⟨S²⟩ is 0.45, against 0.00 for a pure singlet), and no energy is corrected for that.", "ωB97M-V": 6.56, "PBE0-D3(BJ)": 6.43, "r²SCAN-D4": 6.44, "B2GP-PLYP-D3(BJ)": 6.46, "CCSD(T)": 6.56}, {"member": "HfCl2", "note": "In the reference determinant of CCSD(T), HfCl2 is a mixture of spins (⟨S²⟩ is 0.51, against 0.00 for a pure singlet), which makes CCSD(T) and B2GP-PLYP-D3(BJ) less sure.", "ωB97M-V": 7.66, "PBE0-D3(BJ)": 7.4, "r²SCAN-D4": 7.34, "B2GP-PLYP-D3(BJ)": 7.46, "CCSD(T)": 7.61}], "agreement": {"margin": 0.05, "all methods": {"on_each_member's_sign": {"agree": 3, "disagree": 0}, "on_each_pair's_order": {"agree": 3, "disagree": 0}}, "PBE0-D3(BJ) against ωB97M-V": {"on_each_member's_sign": {"agree": 3, "disagree": 0}, "on_each_pair's_order": {"agree": 3, "disagree": 0}, "mean_difference": -0.103, "mean_absolute_difference_as_percent_of_the_mean_size": 2.4, "mean_absolute_difference_in_changes_between_members_as_percent_of_their_mean_size": 14.0}, "r²SCAN-D4 against ωB97M-V": {"on_each_member's_sign": {"agree": 3, "disagree": 0}, "on_each_pair's_order": {"agree": 3, "disagree": 0}, "mean_difference": -0.0933, "mean_absolute_difference_as_percent_of_the_mean_size": 3.1, "mean_absolute_difference_in_changes_between_members_as_percent_of_their_mean_size": 19.8}, "B2GP-PLYP-D3(BJ) against ωB97M-V": {"on_each_member's_sign": {"agree": 3, "disagree": 0}, "on_each_pair's_order": {"agree": 3, "disagree": 0}, "mean_difference": -0.08, "mean_absolute_difference_as_percent_of_the_mean_size": 1.9, "mean_absolute_difference_in_changes_between_members_as_percent_of_their_mean_size": 10.7}, "CCSD(T) against ωB97M-V": {"on_each_member's_sign": {"agree": 2, "disagree": 0}, "on_each_pair's_order": {"agree": 1, "disagree": 0}, "mean_difference": -0.025, "mean_absolute_difference_as_percent_of_the_mean_size": 0.4, "mean_absolute_difference_in_changes_between_members_as_percent_of_their_mean_size": 4.5}}}, {"quantity": "the adiabatic electron affinity, in eV", "methods_and_checks": ["Single points in PySCF, in a triple-zeta basis with diffuse functions (quadruple zeta for CCSD(T)), on ωB97X-D3(BJ) structures, with a shared spin–orbit shift and, unless the value is vertical, zero-point energy. A member may never have been made. Each ion has the lowest form that any start reached. Other isomers weren't searched for, and may lie lower. The check that follows covers only the members that are marked as within it. On 36 measured adiabatic electron affinities of transition metals' compounds (mostly oxides and carbonyls, with only two halides), ωB97M-V is off by a mean of 0.20 eV (9.8%), which passes the limit of 12% that was set beforehand, as do its trends."], "members": [{"member": "HfCp2", "note": "HfCp2⁻ holds its electron so weakly that more diffuse functions might bind it markedly more. The singlet of HfCp2 lies too close to its triplet to be sure of its spin.", "ωB97M-V": 0.09, "PBE0-D3(BJ)": 0.3, "r²SCAN-D4": 0.37, "B2GP-PLYP-D3(BJ)": 0.19}, {"member": "HfCpCl", "note": "The methods disagree on the spin of HfCpCl: the triplet is lower in r²SCAN-D4, by up to 0.03 eV. The relaxed HfCpCl is taken as the singlet in every method. In ωB97M-V, HfCpCl is a mixture of spins (⟨S²⟩ is 0.45, against 0.00 for a pure singlet), and no energy is corrected for that.", "ωB97M-V": 0.61, "PBE0-D3(BJ)": 0.62, "r²SCAN-D4": 0.69, "B2GP-PLYP-D3(BJ)": 0.72, "CCSD(T)": 0.8}, {"member": "HfCl2", "note": "In the reference determinant of CCSD(T), HfCl2 is a mixture of spins (⟨S²⟩ is 0.51, against 0.00 for a pure singlet), which makes CCSD(T) and B2GP-PLYP-D3(BJ) less sure.", "ωB97M-V": 1.25, "PBE0-D3(BJ)": 1.28, "r²SCAN-D4": 1.24, "B2GP-PLYP-D3(BJ)": 1.35, "CCSD(T)": 1.35}], "agreement": {"margin": 0.05, "all methods": {"on_each_member's_sign": {"agree": 3, "disagree": 0}, "on_each_pair's_order": {"agree": 3, "disagree": 0}}, "PBE0-D3(BJ) against ωB97M-V": {"on_each_member's_sign": {"agree": 3, "disagree": 0}, "on_each_pair's_order": {"agree": 3, "disagree": 0}, "mean_difference": 0.0833, "mean_absolute_difference_as_percent_of_the_mean_size": 12.8, "mean_absolute_difference_in_changes_between_members_as_percent_of_their_mean_size": 17.2}, "r²SCAN-D4 against ωB97M-V": {"on_each_member's_sign": {"agree": 3, "disagree": 0}, "on_each_pair's_order": {"agree": 3, "disagree": 0}, "mean_difference": 0.117, "mean_absolute_difference_as_percent_of_the_mean_size": 19.0, "mean_absolute_difference_in_changes_between_members_as_percent_of_their_mean_size": 25.0}, "B2GP-PLYP-D3(BJ) against ωB97M-V": {"on_each_member's_sign": {"agree": 3, "disagree": 0}, "on_each_pair's_order": {"agree": 3, "disagree": 0}, "mean_difference": 0.103, "mean_absolute_difference_as_percent_of_the_mean_size": 15.9, "mean_absolute_difference_in_changes_between_members_as_percent_of_their_mean_size": 0.9}, "CCSD(T) against ωB97M-V": {"on_each_member's_sign": {"agree": 2, "disagree": 0}, "on_each_pair's_order": {"agree": 1, "disagree": 0}, "mean_difference": 0.145, "mean_absolute_difference_as_percent_of_the_mean_size": 15.6, "mean_absolute_difference_in_changes_between_members_as_percent_of_their_mean_size": 14.1}}}, {"quantity": "the peak of the total cross section for ionisation by electrons, in Å²", "methods_and_checks": ["The binary-encounter-Bethe (BEB) model, on PySCF's Hartree–Fock orbitals with its threshold moved to DFT's ionisation energy, or on G₀W₀'s levels from ωB97X-D3(BJ). Both have core potentials beyond Ne. On 1 measured peak cross section of a transition metal's compound, BEB on Hartree–Fock's levels is off by 0.30 Å² (2.0%), but that is too few to judge."], "members": [{"member": "HfCp2", "note": "The singlet of HfCp2 lies too close to its triplet to be sure of its spin.", "BEB on Hartree–Fock's levels": 27.5, "BEB on G₀W₀'s levels": 31.4}, {"member": "HfCpCl", "note": "The methods disagree on the spin of HfCpCl: the triplet is lower in r²SCAN-D4, by up to 0.03 eV. The relaxed HfCpCl is taken as the singlet in every method. In ωB97M-V, HfCpCl is a mixture of spins (⟨S²⟩ is 0.45, against 0.00 for a pure singlet), and no energy is corrected for that.", "BEB on Hartree–Fock's levels": 18.9, "BEB on G₀W₀'s levels": 21.1}, {"member": "HfCl2", "note": "In the reference determinant of CCSD(T), HfCl2 is a mixture of spins (⟨S²⟩ is 0.51, against 0.00 for a pure singlet), which makes CCSD(T) and B2GP-PLYP-D3(BJ) less sure.", "BEB on Hartree–Fock's levels": 11.0, "BEB on G₀W₀'s levels": 12.1}], "agreement": {"BEB on G₀W₀'s levels against BEB on Hartree–Fock's levels": {"on_each_member's_sign": {"agree": 3, "disagree": 0}, "on_each_pair's_order": {"agree": 3, "disagree": 0}, "mean_difference": 2.4, "mean_absolute_difference_as_percent_of_the_mean_size": 12.5, "mean_absolute_difference_in_changes_between_members_as_percent_of_their_mean_size": 17.0}}}, {"quantity": "the mean static electronic polarisability, in Å³", "methods_and_checks": ["ωB97M-V without its VV10 term, in PySCF, with all electrons in x2c-TZVPPall and diffuse functions. The polarisability is the electronic part alone, from the dipole in small static fields. The check that follows covers only the members that are marked as within it. On 16 measured polarisabilities (of hydrides, halides, three metallocenes and OsO4), ωB97M-V is off by a mean of 0.31 Å³ (3.6%), which passes the limit of 6% that was set beforehand, as do its trends."], "members": [{"member": "HfCp2", "note": "The singlet of HfCp2 lies too close to its triplet to be sure of its spin.", "ωB97M-V": 23.3}, {"member": "HfCpCl", "note": "The methods disagree on the spin of HfCpCl: the triplet is lower in r²SCAN-D4, by up to 0.03 eV. The relaxed HfCpCl is taken as the singlet in every method. In ωB97M-V, HfCpCl is a mixture of spins (⟨S²⟩ is 0.45, against 0.00 for a pure singlet), and no energy is corrected for that.", "ωB97M-V": 17.6}, {"member": "HfCl2", "note": "In the reference determinant of CCSD(T), HfCl2 is a mixture of spins (⟨S²⟩ is 0.51, against 0.00 for a pure singlet), which makes CCSD(T) and B2GP-PLYP-D3(BJ) less sure.", "ωB97M-V": 12.6}]}]}